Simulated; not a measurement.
{"formula": "KTl2AsBr6", "space_group": "R-3", "property": "effective masses", "method": {"name": "r²SCAN+rVV10 without spin–orbit coupling or phonons, as the bare bands' conductivity masses, averaged over each edge's carriers at 300 K", "program": "The DFT code and BoltzTraP2 26.3.1", "known_error": "We have no test on bands as narrow as its holes', whose masses depend strongly on the functional, and whose real carriers often hop as small polarons, while in our tests the electrons' masses of 12 semiconductors were 8% off HSE06's."}, "notes": ["A carrier's mass is the harmonic mean over directions.", "The distance to the next band is the least at one k-point, among the states within 0.1 eV of the edge.", "Spin–orbit coupling on its heavy atoms can change the masses markedly.", "Coordinates of k are in the reciprocal axes of the conventional cell.", "The remaining notes are on the crystal's structure and ground state.", "Without spin–orbit coupling, the gap in r²SCAN+rVV10 of a halide of Tl or Pb is typically about 10% too narrow.", "With spin–orbit coupling a gap in r²SCAN+rVV10 is usually too narrow, so it needn't be nearer the real one than the gap without."], "structure": {"cell": {"a": 8.239, "c": 17.411}, "sites": [["K", "3a", 0, 0, 0], ["Tl", "6c", 0, 0, 0.2655], ["As", "3b", 0, 0, 0.5], ["Br", "18f", 0.0427, 0.2818, 0.5874]], "relaxed_in": "r²SCAN+rVV10", "starting_structure": "a calculated one from the Alexandria database"}, "values": {"electron_mass_mₑ": 1.1, "electron_masses_by_direction_mₑ": {"in the ab plane": 1.3, "along c": 0.83}, "electron_density_of_states_mass_mₑ": 2.4, "effective_density_of_conduction_states_at_300_K_per_cm3": 9.4e+19, "conduction_bottom_at": "zone-boundary point k = (0.5, 0, 0.5)", "distance_to_the_next_conduction_band_eV": 0.14, "hole_mass_mₑ": 3.9, "hole_masses_by_direction_mₑ": {"in the ab plane": 6.2, "along c": 2.3}, "hole_density_of_states_mass_mₑ": 6.7, "effective_density_of_valence_states_at_300_K_per_cm3": 4.3e+20, "valence_top_at": "zone-boundary point k = (0, 0, 1.5)", "distance_to_the_next_valence_band_eV": 0.14}, "ground_state": {"method": "r²SCAN+rVV10", "program": "dft", "energy_above_hull_meV_per_atom": 46, "magnetic_order": "none"}, "notes_on_the_results": {"notes": ["The remaining notes are on the crystal's structure and ground state.", "The crystal's relaxation began in space group R3 with 10 atoms in the primitive cell, and ended within 0.03 Å of the higher symmetry of space group R-3."]}, "run_times": {"this_property": ["r²SCAN+rVV10 single point with band energies (10 atoms, 3×3×3 k-mesh, bands at 30 k-points): 19 s on 4 vCPUs (Intel Xeon).", "r²SCAN+rVV10 single point with band energies, 4 runs (10 atoms, 3×3×3 k-mesh): from 20 s (bands at 232 k-points) to 59 s (bands at 320 k-points) on 16 vCPUs (Intel Xeon), summing to 2.4 min.", "BoltzTraP2, band interpolation and Boltzmann transport (10 atoms, 6 bands, 487 irreducible k-points): 5 s on 4 vCPUs (AMD EPYC).", "Together these used 39 vCPU-minutes."]}}